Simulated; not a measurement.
{"formula": "AgGaIBr3", "space_group": "P1", "property": "band gap", "method": {"name": "HSE06, without phonons or spin–orbit coupling, but for the values that name the coupling", "program": "dft", "known_error": "In our tests on 80 compounds of Cu or Ag, HSE06 missed the measured gap by 0.35 eV on average, and was usually too narrow."}, "notes": ["The change that spin–orbit coupling makes to the gap is from HSE06 made self-consistent with it."], "structure": {"cell": {"a": 6.004, "b": 5.987, "c": 6.795, "alpha": 113.6, "beta": 114.41, "gamma": 91.96}, "sites": [["Ag", "1a", 0, 0, 0], ["Ga", "1a", 0.2577, 0.7558, 0.4979], ["I", "1a", 0.8548, 0.4097, 0.249], ["Br", "1a", 0.1723, 0.1188, 0.7347], ["Br", "1a", 0.3896, 0.852, 0.2535], ["Br", "1a", 0.5792, 0.6228, 0.7349]], "relaxed_in": "r²SCAN+rVV10", "starting_structure": "a calculated one from the Open Quantum Materials Database"}, "values": {"band_gap_eV": 3.76, "gap_type": "direct", "valence_top_at": "Γ", "conduction_bottom_at": "Γ", "least_direct_gap_eV": 3.76, "band_gap_with_spin_orbit_eV": 3.59, "least_direct_gap_with_spin_orbit_eV": 3.59}, "ground_state": {"method": "r²SCAN+rVV10", "program": "dft", "energy_above_hull_meV_per_atom": 1, "band_gap_eV": 2.99, "band_gap_with_spin_orbit_eV": 2.86, "magnetic_order": "none"}, "run_times": {"this_property": ["HSE06 single point with band energies (6 atoms, 4×4×4 k-mesh, bands at 1 k-point): 16 s on 16 vCPUs (Intel Xeon).", "HSE06 single point (6 atoms, 3×3×3 k-mesh): 11 s on 16 vCPUs (Intel Xeon).", "HSE06+SOC single point (6 atoms, 3×3×3 k-mesh): 44 s on 16 vCPUs (Intel Xeon).", "Together these used 19 vCPU-minutes."]}}